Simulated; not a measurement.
{"formula": "Li6PbI8", "space_group": "Fm-3m", "property": "Bader charges", "method": {"name": "r²SCAN+rVV10, with Bader's analysis of the density", "program": "our DFT code", "known_error": "In our tests on over 100 crystals, our DFT code's and VASP's mean charges of an element differed by 0.01 e in the median, and by about 0.3 e at most, in perchlorates, where our DFT code's match a calculation with all the electrons."}, "notes": ["Sites are numbered by element in the order of the structure's list, and are given only where an element's atoms differ by 0.05 e or more.", "A Bader charge is not an oxidation state: in a salt it's usually smaller, and in an alloy it also counts how the atoms share the space.", "Our own script averages the atoms' charges, and gives any maximum of the density on a bond between two like atoms of a non-metal or metalloid to those atoms.", "The values leave out spin–orbit coupling.", "The remaining notes are on the crystal's structure and ground state.", "Without spin–orbit coupling, the gap in r²SCAN+rVV10 of a halide of Tl or Pb is typically about 10% too narrow.", "With spin–orbit coupling a gap in r²SCAN+rVV10 is usually too narrow, so it needn't be nearer the real one than the gap without."], "values": {"mean_charges_e": {"Li": 0.91, "Pb": 0.96, "I": -0.81}, "charges_of_unlike_sites_e": {"I1": -0.92, "I2": -0.77}, "mean_basin_volumes_Å3": {"Li": 4.4, "Pb": 25.0, "I": 49.4}}, "structure": {"cell": {"a": 12.132}, "sites": [["Li", "24d", 0, 0.25, 0.25], ["Pb", "4a", 0, 0, 0], ["I", "8c", 0.25, 0.25, 0.25], ["I", "24e", 0.2608, 0, 0]], "relaxed_in": "r²SCAN+rVV10", "starting_structure": "a calculated one from the Alexandria database"}, "ground_state": {"method": "r²SCAN+rVV10", "program": "our DFT code", "energy_above_hull_meV_per_atom": 15, "magnetic_order": "none"}, "run_times": {"this_property": ["Our DFT code, r²SCAN+rVV10 single point with Bader charges (15 atoms, 5×5×5 k-mesh): 41 s on 4 vCPUs (Intel Xeon)."]}}